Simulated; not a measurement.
{"formula": "MnInF6", "space_group": "P-1", "property": "orbital make-up of the electronic states", "method": {"name": "r²SCAN+U (U = 1.7 eV on Mn), with Löwdin's projections of the states", "program": "our DFT code", "known_error": "In our tests on eleven compounds of Cr to Ni, VASP's U, which acts on other orbitals than our DFT code's, gave the d states 1 to 9 points more of the valence edge, in one made the lowest empty state another band's, and moved the d states' centre up by up to 0.4 eV and the anion's p down by up to 0.6 in the five where those were compared, while another choice of orbitals often changes a share by 10 to 60% of itself."}, "notes": ["Our DFT code projects the states on free atoms' orbitals, made orthogonal by Löwdin's method, and our own script averages over energy, so counts and shares are approximate.", "A shell's centre is the mean energy of the middle 80% of its filled states, over all its element's atoms, and its marks are the means around their 10% and 90% points. Its count includes its share of the bonds, so a formally empty shell has one too.", "What a shell has below the lowest energy that is counted, as in the 2s bands of N, O and F, is left out, so its count can be short.", "Energies are from the valence-band top, and states are counted down to −12 eV, or −17 for In 5s. A shell may have gaps between its marks, so its centre is a mean and needn't be a level. Weight in a distant band can pull a mark far out, and the centre too.", "The U lowers the filled states of the shell that it acts on and raises the empty ones, so these figures depend on its size.", "The shares of the highest filled and the lowest empty state are means over any states that are degenerate with them. Those within 0.3 eV can differ, since a flatter band nearby can outweigh that state.", "The rest of the states lies in shells that aren't named, such as most elements' outer s, or in no orbital, as between the atoms. Most metals' empty p shells aren't projected on, so their neighbours' counts and shares take in part of that weight.", "These states are calculated without spin–orbit coupling, which would split In 5p.", "The remaining notes are on the crystal's structure and ground state.", "In our tests on five chlorides and bromides, the gap in r²SCAN with a U was up to 1.5 eV too narrow. We have tested no fluoride, whose gap may be several eV too narrow.", "r²SCAN+U can choose the wrong magnetic order, or give one to a crystal that really has none."], "caution": "The crystal's structure or ground state is in some doubt; see the notes after the results.", "values": {"filled_shells": {"Mn 3d": {"electrons_per_atom": 4.7, "centre_eV": -3.81, "lower_mark_eV": -6.1, "upper_mark_eV": -1.0}, "In 5s": {"electrons_per_atom": 0.4, "centre_eV": -6.48, "lower_mark_eV": -7.1, "upper_mark_eV": -3.6}, "In 5p": {"electrons_per_atom": 0.5, "centre_eV": -4.78, "lower_mark_eV": -6.1, "upper_mark_eV": -2.9}, "F 2p": {"electrons_per_atom": 5.6, "centre_eV": -3.71, "lower_mark_eV": -5.8, "upper_mark_eV": -2.3}}, "shares_within_0.3_eV_of_the_valence_band_top_percent": {"Mn 3d": 52, "F 2p": 43, "In 5s": 1, "the rest": 4}, "shares_within_0.3_eV_of_the_conduction_band_bottom_percent": {"Mn 3d": 65, "F 2p": 28, "In 5s": 2, "In 5p": 1, "the rest": 5}, "shares_of_the_highest_filled_state_percent": {"Mn 3d": 49, "F 2p": 47, "the rest": 4}, "shares_of_the_lowest_empty_state_percent": {"Mn 3d": 63, "F 2p": 27, "In 5s": 5, "the rest": 5}, "other_spins_edge_below_the_valence_band_top_eV": 2.15, "other_spins_edge_above_the_conduction_band_bottom_eV": 2.03, "top_and_bottom_have_opposite_spins": false}, "structure": {"cell": {"a": 5.09, "b": 5.116, "c": 5.484, "alpha": 89.82, "beta": 62.59, "gamma": 61.94}, "sites": [["Mn", "1a", 0, 0, 0], ["In", "1g", 0, 0.5, 0.5], ["F", "2i", 0.124, 0.1084, 0.2374], ["F", "2i", 0.1342, 0.2331, 0.7654], ["F", "2i", 0.5004, 0.3835, 0.251]], "relaxed_in": "r²SCAN+U (U = 1.7 eV on Mn)", "starting_structure": "a calculated one from the Alexandria database"}, "ground_state": {"method": "r²SCAN+U", "program": "our DFT code", "energy_above_hull_meV_per_atom": 20, "magnetic_order": "ferromagnetic", "kind_of_order_is_decided_in_this_method": false}, "notes_on_the_results": {"notes": ["The remaining notes are on the crystal's structure and ground state.", "The magnetic order is undecided, since the lowest states are too close to rank with confidence.", "The gap depends on the order: in r²SCAN+U and on the same k-points, another state, with opposed spins and no net moment, has a gap that is 0.25 eV wider.", "The electrons with a U may settle in several states, and this is the lowest that a search found in this cell."]}, "run_times": {"this_property": ["Our DFT code, r²SCAN+U single point with density of states (8 atoms, 252 k-points, 2,340-point k-mesh for the density of states, spin-polarised): 80 s on 16 vCPUs (AMD EPYC)."]}}